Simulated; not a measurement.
{"material": "amorphous Al₀.₈Sc₀.₂O₁.₅ on InP", "family": "amorphous insulators on silicon, germanium and other cubic channels", "design": {"channel": "InP", "host": "Al", "guest": "Sc", "share": 0.2, "nitrogen": 0}, "what": "one periodic stack of amorphous Al₀.₈Sc₀.₂O₁.₅ and InP(001), with two interfaces", "formula": "Al53In48Sc13O111P40", "method": "A stack is periodic, with two abrupt interfaces on InP(001), and has no native oxide, interlayer, hydrogen or fixed charge. Both of the channel's faces end in In. The insulator has just enough extra anions to take the electrons of the faces' cut bonds. The insulator was melted and quenched between the faces by the learned potential PET-MAD, with every mass set to 25 u, under restraints that keep the channel whole, its back bonds free of anions, the anions apart and the film unpolarised. Then r²SCAN relaxed it for up to about eight steps at one k-point, with the channel's inner planes held, and lined up the two sides by the potentials at their atoms. The insulator's edges are medians over 6 cells of the glass alone, which PET-MAD quenched and r²SCAN relaxed. They are from PBE0 with 1/ε∞ of exact exchange, in one snapshot of PET-MAD's zero-point and 300 K vibrations. The channel's edges are HSE06's at r²SCAN's lattice, with the valence edge raised as spin–orbit coupling raises r²SCAN's. The code is our DFT code, but for the channel's lattice and spin–orbit shift and the glass's ε∞, which are VASP's.", "check_against_measurements": {"summary": "This method failed its check, against internal photoemission from one group on 12 channels and photoemission from seven groups on silicon. Between channels, a change in the insulator's conduction edge over the channel's valence edge was 0.68 eV off (root mean square), where 0.5 was allowed and predicting no change gives 0.70. A change of insulator was 0.69 eV off for electrons, against 0.64, and 0.87 for holes, against 0.92. Without silica, both were about twice as far off as predicting no change. Against internal photoemission, the conduction edges of insulators other than silica lay 0.5 eV too low on silicon, on average, and 0.5 eV too high on germanium. Barriers for holes were 0.7 eV too high on average, and Al₂O₃'s and HfO₂'s on silicon 0.9 to 2.3 eV too high. Nine of the alloy channels weren't compared, SiGe among them. The channel's gap, which the barrier for electrons subtracts, is unchecked, as are the density, the permittivity and the bonds.", "properties": {}}, "caveats": ["The potential feels no long-range field, and it sets where the ions near the interface end up, and so the interface's dipole. Melting eight pairs again in r²SCAN moved their mean barriers by up to 0.7 eV, and the standard errors leave that out.", "A stack has a gap if r²SCAN gives it over 0.3 eV at its one k-point. The others are averaged in, and the mean is unsound if they are the majority.", "By our own rule, a cell is partly crystallised if its cations' strongest Bragg peak is over half a perfect crystal's. Glassy ones have 0.15 to 0.4 of it, and some lie between.", "The hybrid's gaps of these glasses can miss those of real films by about 2 eV either way. Silica's is 9.9 eV against a measured 8.9 (Afanas'ev and Stesmans, 2000)."], "against_photoemission": "This very pair wasn't compared. In the check's Al₂O₃ on InP, the insulator's conduction edge over the channel's valence edge is within 0.1 eV of one group's measured value, and the barrier for holes is 1.08 eV above what follows from that group's gap of the insulator. This design may miss by another amount.", "this_stack": {"electron_barrier_ev": 2.869, "hole_barrier_ev": 2.785, "r2scan_gap_at_one_k_point_ev": 1.828}, "mean_of_all_stacks": {"electron_barrier_ev": 2.96, "hole_barrier_ev": 2.693, "percent_with_a_gap": 100.0}, "partly_crystallised": false, "strongest_bragg_peak_of_the_cations": 0.229, "mean_atom_of_the_channel_faces": {"bonds_to_insulator_anions": 2.312, "bonds_to_insulator_cations": 0.438, "bonds_along_the_face": 0.0, "share_with_under_four_bonds": 0.0}, "largest_force_left_ev_angstrom": 0.128, "quench_ps": 14.1, "structure_from_learned_potential": {"lattice_angstrom": [[11.81, 0.0, 0.0], [0.0, 11.81, 0.0], [0.0, 0.0, 32.383]], "sites_fractional": [["In", 0.0162, 0.0062, 0.4506], ["In", 0.2512, 0.2518, 0.452], ["In", 0.0067, 0.5193, 0.4626], ["In", 0.289, 0.7804, 0.4499], ["In", 0.5023, 0.0041, 0.4603], ["In", 0.7319, 0.2247, 0.4612], ["In", 0.5112, 0.5052, 0.458], ["In", 0.7457, 0.7595, 0.4546], ["P", 0.1224, 0.3893, 0.4138], ["P", 0.3799, 0.1243, 0.4106], ["P", 0.1353, 0.8753, 0.4087], ["P", 0.3874, 0.6255, 0.4096], ["P", 0.6289, 0.3686, 0.4143], ["P", 0.8729, 0.1269, 0.4111], ["P", 0.6192, 0.8804, 0.4095], ["P", 0.8791, 0.6304, 0.4116], ["In", 0.9996, 0.2562, 0.3667], ["In", 0.256, 0.0056, 0.3637], ["In", 0.0015, 0.7502, 0.3648], ["In", 0.2519, 0.5041, 0.3657], ["In", 0.5023, 0.2512, 0.3657], ["In", 0.75, 0.0015, 0.3647], ["In", 0.5046, 0.7527, 0.363], ["In", 0.753, 0.4997, 0.3673], ["P", 0.125, 0.125, 0.3191], ["P", 0.375, 0.375, 0.3191], ["P", 0.125, 0.625, 0.3191], ["P", 0.375, 0.875, 0.3191], ["P", 0.625, 0.125, 0.3191], ["P", 0.875, 0.375, 0.3191], ["P", 0.625, 0.625, 0.3191], ["P", 0.875, 0.875, 0.3191], ["In", 0.0, 0.0, 0.2735], ["In", 0.25, 0.25, 0.2735], ["In", 0.0, 0.5, 0.2735], ["In", 0.25, 0.75, 0.2735], ["In", 0.5, 0.0, 0.2735], ["In", 0.75, 0.25, 0.2735], ["In", 0.5, 0.5, 0.2735], ["In", 0.75, 0.75, 0.2735], ["P", 0.125, 0.375, 0.2279], ["P", 0.375, 0.125, 0.2279], ["P", 0.125, 0.875, 0.2279], ["P", 0.375, 0.625, 0.2279], ["P", 0.625, 0.375, 0.2279], ["P", 0.875, 0.125, 0.2279], ["P", 0.625, 0.875, 0.2279], ["P", 0.875, 0.625, 0.2279], ["In", 0.0, 0.25, 0.1823], ["In", 0.25, 0.0, 0.1823], ["In", 0.0, 0.75, 0.1823], ["In", 0.25, 0.5, 0.1823], ["In", 0.5, 0.25, 0.1823], ["In", 0.75, 0.0, 0.1823], ["In", 0.5, 0.75, 0.1823], ["In", 0.75, 0.5, 0.1823], ["P", 0.125, 0.125, 0.1368], ["P", 0.375, 0.375, 0.1368], ["P", 0.125, 0.625, 0.1368], ["P", 0.375, 0.875, 0.1368], ["P", 0.625, 0.125, 0.1368], ["P", 0.875, 0.375, 0.1368], ["P", 0.625, 0.625, 0.1368], ["P", 0.875, 0.875, 0.1368], ["In", 0.0025, 0.0021, 0.0915], ["In", 0.2588, 0.2402, 0.0898], ["In", 0.9943, 0.5074, 0.0899], ["In", 0.25, 0.7508, 0.0946], ["In", 0.5047, 0.0026, 0.0889], ["In", 0.7537, 0.2451, 0.0916], ["In", 0.5, 0.5004, 0.0932], ["In", 0.7577, 0.7453, 0.0915], ["P", 0.1269, 0.3746, 0.0498], ["P", 0.3897, 0.1289, 0.0398], ["P", 0.1352, 0.8777, 0.0507], ["P", 0.3819, 0.6353, 0.0495], ["P", 0.6224, 0.3718, 0.0497], ["P", 0.8868, 0.1349, 0.0434], ["P", 0.6475, 0.8794, 0.0453], ["P", 0.8821, 0.6397, 0.0396], ["In", 0.9954, 0.2825, 0.9987], ["In", 0.2757, 0.9746, 0.9991], ["In", 0.0241, 0.7775, 0.9932], ["In", 0.2552, 0.5032, 0.011], ["In", 0.4933, 0.2891, 0.9939], ["In", 0.801, 0.9789, 0.0002], ["In", 0.5131, 0.7561, 0.006], ["In", 0.7487, 0.4928, 0.0063], ["O", 0.9491, 0.9141, 0.635], ["Al", 0.7087, 0.6515, 0.8126], ["Al", 0.1594, 0.8851, 0.8311], ["Al", 0.0588, 0.6933, 0.8135], ["O", 0.0228, 0.2576, 0.7034], ["O", 0.9514, 0.3814, 0.7703], ["O", 0.0334, 0.0111, 0.7], ["Al", 0.741, 0.6131, 0.5802], ["O", 0.2049, 0.7447, 0.816], ["O", 0.7033, 0.5088, 0.7983], ["Al", 0.357, 0.424, 0.528], ["Sc", 0.167, 0.1713, 0.8253], ["O", 0.5617, 0.9911, 0.5502], ["Al", 0.353, 0.8302, 0.5361], ["O", 0.801, 0.6086, 0.6287], ["O", 0.2254, 0.481, 0.5422], ["O", 0.4076, 0.1273, 0.7592], ["O", 0.0079, 0.4395, 0.9053], ["Sc", 0.8909, 0.7021, 0.8903], ["O", 0.2862, 0.7129, 0.5071], ["Al", 0.6388, 0.5768, 0.6528], ["Al", 0.8777, 0.868, 0.8067], ["O", 0.1185, 0.8875, 0.8834], ["O", 0.1364, 0.577, 0.608], ["O", 0.9284, 0.1435, 0.7691], ["O", 0.2461, 0.7887, 0.5757], ["Sc", 0.1822, 0.643, 0.5499], ["O", 0.745, 0.9173, 0.6541], ["Al", 0.8014, 0.9977, 0.8962], ["O", 0.4922, 0.5575, 0.6713], ["Sc", 0.841, 0.4631, 0.6545], ["O", 0.6201, 0.1083, 0.4877], ["Al", 0.7249, 0.6943, 0.7165], ["Al", 0.0632, 0.0046, 0.6454], ["O", 0.9093, 0.8386, 0.4803], ["Al", 0.33, 0.6824, 0.7971], ["O", 0.5283, 0.6899, 0.9457], ["Al", 0.2898, 0.5025, 0.7515], ["Al", 0.1717, 0.7844, 0.9182], ["Al", 0.4073, 0.651, 0.6417], ["O", 0.8888, 0.414, 0.9808], ["Al", 0.3092, 0.8481, 0.6197], ["O", 0.228, 0.4921, 0.8776], ["O", 0.9216, 0.0809, 0.9062], ["Al", 0.6875, 0.0224, 0.8256], ["O", 0.1545, 0.1226, 0.8829], ["Al", 0.4869, 0.0456, 0.5933], ["O", 0.664, 0.724, 0.7659], ["O", 0.3004, 0.6557, 0.7419], ["O", 0.5772, 0.2204, 0.9411], ["O", 0.1066, 0.6934, 0.6961], ["Sc", 0.6414, 0.2879, 0.6676], ["O", 0.4704, 0.5219, 0.5206], ["O", 0.8108, 0.5762, 0.9152], ["O", 0.5337, 0.9262, 0.7422], ["O", 0.3739, 0.9073, 0.4876], ["O", 0.0506, 0.2394, 0.9399], ["O", 0.958, 0.5025, 0.7004], ["Al", 0.6725, 0.3218, 0.9184], ["O", 0.8687, 0.7373, 0.7103], ["Al", 0.2592, 0.0554, 0.5932], ["O", 0.0351, 0.6381, 0.8625], ["Al", 0.2778, 0.0266, 0.7612], ["O", 0.0057, 0.6277, 0.7717], ["O", 0.4175, 0.8841, 0.9735], ["O", 0.3874, 0.3929, 0.7326], ["O", 0.6385, 0.726, 0.6738], ["O", 0.7782, 0.0169, 0.5646], ["O", 0.4393, 0.4875, 0.898], ["O", 0.3657, 0.9506, 0.5788], ["O", 0.9144, 0.3384, 0.6176], ["Sc", 0.8868, 0.2065, 0.6636], ["Al", 0.1967, 0.2075, 0.9249], ["Sc", 0.5898, 0.5525, 0.9076], ["Al", 0.6471, 0.3783, 0.8201], ["O", 0.0238, 0.8462, 0.8101], ["O", 0.7194, 0.0174, 0.9463], ["O", 0.823, 0.3048, 0.9111], ["O", 0.733, 0.1752, 0.6367], ["O", 0.6539, 0.4412, 0.953], ["Al", 0.908, 0.2679, 0.8009], ["Al", 0.0505, 0.2671, 0.6015], ["Al", 0.0611, 0.1394, 0.5248], ["O", 0.2808, 0.7328, 0.6603], ["O", 0.1256, 0.1455, 0.4756], ["Al", 0.1069, 0.5464, 0.9032], ["O", 0.7917, 0.3253, 0.6997], ["O", 0.1575, 0.0985, 0.5613], ["O", 0.0193, 0.1398, 0.6291], ["O", 0.728, 0.5476, 0.7077], ["O", 0.6918, 0.8114, 0.591], ["Al", 0.8478, 0.94, 0.5216], ["Al", 0.8778, 0.4452, 0.9266], ["O", 0.6691, 0.0786, 0.8748], ["O", 0.3679, 0.3531, 0.4817], ["O", 0.375, 0.3708, 0.5784], ["O", 0.529, 0.8887, 0.9005], ["O", 0.6393, 0.3972, 0.8735], ["Al", 0.9823, 0.642, 0.7205], ["O", 0.5602, 0.9885, 0.6363], ["O", 0.4709, 0.3194, 0.6538], ["Al", 0.1777, 0.6122, 0.6569], ["Al", 0.6788, 0.0552, 0.6639], ["Al", 0.2441, 0.4541, 0.5992], ["Sc", 0.8516, 0.3408, 0.5516], ["Sc", 0.7969, 0.4327, 0.7496], ["O", 0.5965, 0.6116, 0.5967], ["O", 0.5935, 0.1375, 0.6998], ["Sc", 0.3482, 0.418, 0.8481], ["O", 0.9518, 0.0443, 0.5091], ["O", 0.4565, 0.793, 0.6308], ["O", 0.7113, 0.8695, 0.5054], ["Al", 0.6383, 0.8171, 0.873], ["O", 0.2036, 0.5292, 0.9513], ["O", 0.8745, 0.4348, 0.4936], ["O", 0.2864, 0.5044, 0.659], ["O", 0.8387, 0.9232, 0.7582], ["Al", 0.6158, 0.8547, 0.546], ["O", 0.2044, 0.0958, 0.9608], ["Al", 0.4322, 0.799, 0.9268], ["Sc", 0.5747, 0.0507, 0.924], ["O", 0.3084, 0.7505, 0.9067], ["O", 0.8331, 0.7309, 0.8261], ["O", 0.6698, 0.0893, 0.778], ["Al", 0.6056, 0.8391, 0.6386], ["Al", 0.8055, 0.0686, 0.7539], ["O", 0.6667, 0.5953, 0.4737], ["O", 0.2366, 0.0012, 0.8139], ["O", 0.2601, 0.9017, 0.7328], ["Al", 0.9334, 0.7406, 0.5219], ["O", 0.1625, 0.8751, 0.9609], ["O", 0.83, 0.9862, 0.8367], ["Al", 0.6607, 0.1134, 0.5441], ["Al", 0.5557, 0.8264, 0.7795], ["Sc", 0.8852, 0.9063, 0.6941], ["O", 0.4943, 0.7645, 0.5423], ["O", 0.6318, 0.6713, 0.8602], ["O", 0.4454, 0.7622, 0.8034], ["O", 0.7742, 0.8448, 0.8963], ["O", 0.8125, 0.6574, 0.5328], ["Al", 0.0388, 0.393, 0.7264], ["O", 0.0056, 0.262, 0.5485], ["O", 0.206, 0.9641, 0.6338], ["O", 0.8103, 0.0737, 0.7002], ["Al", 0.8236, 0.9033, 0.6016], ["O", 0.1696, 0.1334, 0.7592], ["O", 0.3694, 0.1385, 0.6113], ["O", 0.6265, 0.888, 0.8239], ["Al", 0.3159, 0.4476, 0.9275], ["O", 0.0524, 0.6934, 0.934], ["O", 0.7398, 0.4732, 0.5556], ["O", 0.9104, 0.8442, 0.5597], ["O", 0.3352, 0.5323, 0.8024], ["O", 0.1656, 0.4515, 0.7354], ["Al", 0.445, 0.2645, 0.6038], ["O", 0.3793, 0.412, 0.9787], ["O", 0.3672, 0.5986, 0.5926], ["O", 0.1688, 0.3367, 0.6152], ["Al", 0.408, 0.4325, 0.6793], ["Al", 0.766, 0.5317, 0.5062], ["O", 0.29, 0.2836, 0.8113], ["O", 0.5568, 0.1843, 0.5798], ["Al", 0.4013, 0.2792, 0.7736], ["Sc", 0.0745, 0.008, 0.9271], ["O", 0.9387, 0.9159, 0.9686], ["O", 0.041, 0.6427, 0.5115], ["O", 0.5128, 0.3326, 0.8036], ["Al", 0.9524, 0.2286, 0.8965], ["O", 0.7543, 0.2291, 0.5265], ["Al", 0.2374, 0.7678, 0.714], ["O", 0.994, 0.2412, 0.8435], ["O", 0.675, 0.4324, 0.6416], ["Al", 0.0453, 0.1326, 0.7316], ["Al", 0.5435, 0.0702, 0.7435], ["O", 0.2979, 0.3037, 0.9112], ["Al", 0.4853, 0.6213, 0.5606], ["O", 0.7631, 0.3013, 0.7993]]}, "structure_after_r2scan": {"lattice_angstrom": [[11.81, 0.0, 0.0], [0.0, 11.81, 0.0], [0.0, 0.0, 32.383]], "sites_fractional": [["In", 0.0077, 0.0033, 0.4494], ["In", 0.2442, 0.246, 0.451], ["In", 0.998, 0.5128, 0.4619], ["In", 0.2839, 0.7762, 0.4485], ["In", 0.4975, 0.9988, 0.4621], ["In", 0.7299, 0.2225, 0.4619], ["In", 0.5039, 0.4992, 0.4568], ["In", 0.7382, 0.7541, 0.4533], ["P", 0.1183, 0.3873, 0.4134], ["P", 0.3767, 0.1197, 0.411], ["P", 0.1299, 0.8731, 0.4083], ["P", 0.3839, 0.6228, 0.4087], ["P", 0.6256, 0.3644, 0.4141], ["P", 0.8681, 0.1265, 0.4104], ["P", 0.6142, 0.879, 0.4093], ["P", 0.8742, 0.6272, 0.4108], ["In", 0.9979, 0.2541, 0.3664], ["In", 0.253, 0.0023, 0.3638], ["In", 0.9985, 0.7471, 0.3647], ["In", 0.2489, 0.5012, 0.3654], ["In", 0.499, 0.2473, 0.366], ["In", 0.7467, 0.9988, 0.3647], ["In", 0.502, 0.7504, 0.3628], ["In", 0.7492, 0.4958, 0.3673], ["P", 0.125, 0.125, 0.3191], ["P", 0.375, 0.375, 0.3191], ["P", 0.125, 0.625, 0.3191], ["P", 0.375, 0.875, 0.3191], ["P", 0.625, 0.125, 0.3191], ["P", 0.875, 0.375, 0.3191], ["P", 0.625, 0.625, 0.3191], ["P", 0.875, 0.875, 0.3191], ["In", 0.0, 0.0, 0.2735], ["In", 0.25, 0.25, 0.2735], ["In", 0.0, 0.5, 0.2735], ["In", 0.25, 0.75, 0.2735], ["In", 0.5, 0.0, 0.2735], ["In", 0.75, 0.25, 0.2735], ["In", 0.5, 0.5, 0.2735], ["In", 0.75, 0.75, 0.2735], ["P", 0.125, 0.375, 0.2279], ["P", 0.375, 0.125, 0.2279], ["P", 0.125, 0.875, 0.2279], ["P", 0.375, 0.625, 0.2279], ["P", 0.625, 0.375, 0.2279], ["P", 0.875, 0.125, 0.2279], ["P", 0.625, 0.875, 0.2279], ["P", 0.875, 0.625, 0.2279], ["In", 0.0, 0.25, 0.1823], ["In", 0.25, 0.0, 0.1823], ["In", 0.0, 0.75, 0.1823], ["In", 0.25, 0.5, 0.1823], ["In", 0.5, 0.25, 0.1823], ["In", 0.75, 0.0, 0.1823], ["In", 0.5, 0.75, 0.1823], ["In", 0.75, 0.5, 0.1823], ["P", 0.125, 0.125, 0.1368], ["P", 0.375, 0.375, 0.1368], ["P", 0.125, 0.625, 0.1368], ["P", 0.375, 0.875, 0.1368], ["P", 0.625, 0.125, 0.1368], ["P", 0.875, 0.375, 0.1368], ["P", 0.625, 0.625, 0.1368], ["P", 0.875, 0.875, 0.1368], ["In", 0.001, 0.0024, 0.091], ["In", 0.2576, 0.2402, 0.0895], ["In", 0.9932, 0.5066, 0.0895], ["In", 0.2501, 0.7503, 0.0943], ["In", 0.5028, 0.0034, 0.0885], ["In", 0.7521, 0.2456, 0.0912], ["In", 0.4993, 0.5001, 0.0929], ["In", 0.7565, 0.7458, 0.0908], ["P", 0.123, 0.3719, 0.0488], ["P", 0.3827, 0.1238, 0.0387], ["P", 0.1287, 0.8718, 0.0502], ["P", 0.3791, 0.6327, 0.0483], ["P", 0.6153, 0.3663, 0.0488], ["P", 0.8832, 0.1326, 0.0424], ["P", 0.6437, 0.8786, 0.0443], ["P", 0.8763, 0.6342, 0.0384], ["In", 0.9909, 0.2794, 0.9973], ["In", 0.2672, 0.9652, 0.9984], ["In", 0.0164, 0.7699, 0.9925], ["In", 0.2517, 0.5002, 0.0096], ["In", 0.4851, 0.2824, 0.9928], ["In", 0.7959, 0.9768, 0.9986], ["In", 0.5105, 0.7536, 0.0049], ["In", 0.7413, 0.4857, 0.005], ["O", 0.9363, 0.9052, 0.6336], ["Al", 0.6953, 0.639, 0.8115], ["Al", 0.1456, 0.8733, 0.8302], ["Al", 0.0449, 0.6815, 0.8125], ["O", 0.0083, 0.2464, 0.7021], ["O", 0.9366, 0.3685, 0.769], ["O", 0.0186, 0.0018, 0.6985], ["Al", 0.73, 0.6096, 0.579], ["O", 0.191, 0.7333, 0.8149], ["O", 0.6895, 0.4964, 0.797], ["Al", 0.3483, 0.4177, 0.526], ["Sc", 0.1533, 0.16, 0.8242], ["O", 0.5485, 0.9844, 0.5469], ["Al", 0.3427, 0.8221, 0.5352], ["O", 0.7907, 0.5979, 0.6271], ["O", 0.2148, 0.4725, 0.5392], ["O", 0.3933, 0.1147, 0.7578], ["O", 0.9971, 0.4268, 0.9043], ["Sc", 0.8803, 0.6924, 0.8894], ["O", 0.2765, 0.7066, 0.5053], ["Al", 0.6243, 0.5645, 0.6512], ["Al", 0.8634, 0.856, 0.8055], ["O", 0.1062, 0.8768, 0.8825], ["O", 0.1244, 0.5676, 0.6056], ["O", 0.9139, 0.1319, 0.7676], ["O", 0.2352, 0.7794, 0.5744], ["Sc", 0.1728, 0.6355, 0.5481], ["O", 0.7319, 0.9047, 0.6525], ["Al", 0.7902, 0.9873, 0.8944], ["O", 0.4787, 0.5449, 0.6696], ["Sc", 0.8264, 0.4528, 0.6538], ["O", 0.6167, 0.1055, 0.4869], ["Al", 0.7105, 0.6813, 0.7153], ["Al", 0.0505, 0.9951, 0.6443], ["O", 0.9, 0.8348, 0.479], ["Al", 0.3155, 0.6707, 0.7955], ["O", 0.5202, 0.6813, 0.9449], ["Al", 0.2748, 0.4904, 0.7503], ["Al", 0.1617, 0.7748, 0.9172], ["Al", 0.39, 0.6372, 0.6409], ["O", 0.8799, 0.4064, 0.9792], ["Al", 0.2972, 0.8375, 0.6188], ["O", 0.2157, 0.4818, 0.8765], ["O", 0.9114, 0.0695, 0.904], ["Al", 0.6728, 0.0106, 0.8243], ["O", 0.1448, 0.112, 0.8818], ["Al", 0.4746, 0.0363, 0.5913], ["O", 0.6506, 0.7109, 0.7646], ["O", 0.2839, 0.6438, 0.7404], ["O", 0.5667, 0.209, 0.9402], ["O", 0.0908, 0.6828, 0.694], ["Sc", 0.6274, 0.2752, 0.6655], ["O", 0.461, 0.5165, 0.5193], ["O", 0.7996, 0.5656, 0.9135], ["O", 0.522, 0.9129, 0.7402], ["O", 0.3659, 0.901, 0.4869], ["O", 0.0406, 0.2258, 0.9387], ["O", 0.9435, 0.4909, 0.6996], ["Al", 0.6614, 0.31, 0.9172], ["O", 0.854, 0.7247, 0.7087], ["Al", 0.2463, 0.044, 0.5913], ["O", 0.0216, 0.6256, 0.8613], ["Al", 0.2625, 0.015, 0.7599], ["O", 0.9932, 0.6172, 0.7703], ["O", 0.4102, 0.877, 0.9722], ["O", 0.3726, 0.3811, 0.7312], ["O", 0.6263, 0.7133, 0.672], ["O", 0.7651, 0.0082, 0.5635], ["O", 0.428, 0.4781, 0.8961], ["O", 0.3548, 0.94, 0.5776], ["O", 0.9022, 0.3289, 0.6172], ["Sc", 0.873, 0.1941, 0.6628], ["Al", 0.1873, 0.1967, 0.9237], ["Sc", 0.5786, 0.5419, 0.907], ["Al", 0.6334, 0.3661, 0.819], ["O", 0.0094, 0.8344, 0.8098], ["O", 0.7108, 0.007, 0.9447], ["O", 0.812, 0.2932, 0.9101], ["O", 0.7205, 0.1624, 0.6352], ["O", 0.6455, 0.43, 0.9515], ["Al", 0.8935, 0.2552, 0.7999], ["Al", 0.0386, 0.2599, 0.6015], ["Al", 0.0497, 0.1349, 0.5235], ["O", 0.265, 0.7229, 0.6588], ["O", 0.1137, 0.1442, 0.474], ["Al", 0.0948, 0.5356, 0.9024], ["O", 0.7761, 0.3132, 0.6979], ["O", 0.148, 0.0856, 0.5578], ["O", 0.0085, 0.1305, 0.6275], ["O", 0.7138, 0.5345, 0.706], ["O", 0.6809, 0.8006, 0.5889], ["Al", 0.8372, 0.9354, 0.5204], ["Al", 0.8664, 0.4345, 0.9251], ["O", 0.6554, 0.0665, 0.8735], ["O", 0.3623, 0.3497, 0.4791], ["O", 0.3632, 0.3612, 0.576], ["O", 0.5193, 0.878, 0.8993], ["O", 0.6271, 0.3844, 0.8722], ["Al", 0.968, 0.6308, 0.7193], ["O", 0.5484, 0.9756, 0.6334], ["O", 0.4562, 0.3088, 0.6522], ["Al", 0.1622, 0.6027, 0.6549], ["Al", 0.6653, 0.0424, 0.6624], ["Al", 0.2325, 0.4465, 0.5966], ["Sc", 0.8422, 0.3368, 0.5522], ["Sc", 0.782, 0.4193, 0.7484], ["O", 0.5853, 0.6021, 0.5954], ["O", 0.5782, 0.1241, 0.6977], ["Sc", 0.3353, 0.4072, 0.8471], ["O", 0.9387, 0.0418, 0.5074], ["O", 0.443, 0.7789, 0.6297], ["O", 0.7007, 0.864, 0.5039], ["Al", 0.627, 0.8054, 0.8718], ["O", 0.1931, 0.5185, 0.9502], ["O", 0.8652, 0.428, 0.4922], ["O", 0.2748, 0.4982, 0.6572], ["O", 0.8266, 0.9109, 0.7566], ["Al", 0.6053, 0.8478, 0.5444], ["O", 0.1977, 0.0851, 0.9592], ["Al", 0.4227, 0.7893, 0.9261], ["Sc", 0.5641, 0.0388, 0.9234], ["O", 0.2986, 0.7407, 0.9061], ["O", 0.8195, 0.7189, 0.8246], ["O", 0.6554, 0.0759, 0.7762], ["Al", 0.5924, 0.8257, 0.637], ["Al", 0.7918, 0.0557, 0.7527], ["O", 0.6597, 0.5892, 0.4717], ["O", 0.2222, 0.9895, 0.8126], ["O", 0.244, 0.8906, 0.7313], ["Al", 0.9237, 0.7361, 0.5204], ["O", 0.1536, 0.8655, 0.9598], ["O", 0.8158, 0.9752, 0.8349], ["Al", 0.6511, 0.1079, 0.5435], ["Al", 0.5427, 0.814, 0.7781], ["Sc", 0.8717, 0.8944, 0.6929], ["O", 0.4844, 0.7567, 0.5411], ["O", 0.6186, 0.6599, 0.8589], ["O", 0.4323, 0.7487, 0.8012], ["O", 0.7633, 0.834, 0.8946], ["O", 0.8027, 0.6524, 0.5311], ["Al", 0.0242, 0.3814, 0.7253], ["O", 0.9964, 0.2565, 0.5482], ["O", 0.193, 0.9539, 0.632], ["O", 0.7951, 0.0608, 0.6988], ["Al", 0.812, 0.8939, 0.6003], ["O", 0.1556, 0.1226, 0.758], ["O", 0.356, 0.1286, 0.6088], ["O", 0.613, 0.8757, 0.8225], ["Al", 0.3055, 0.438, 0.9261], ["O", 0.0423, 0.6835, 0.9327], ["O", 0.7306, 0.4694, 0.5542], ["O", 0.9, 0.8391, 0.5582], ["O", 0.3204, 0.5207, 0.8009], ["O", 0.1517, 0.4383, 0.7336], ["Al", 0.431, 0.255, 0.6021], ["O", 0.3728, 0.4068, 0.9769], ["O", 0.354, 0.5878, 0.5906], ["O", 0.1578, 0.3299, 0.6136], ["Al", 0.3935, 0.4211, 0.6781], ["Al", 0.7576, 0.5261, 0.5049], ["O", 0.2769, 0.2724, 0.8101], ["O", 0.5447, 0.1755, 0.5789], ["Al", 0.3875, 0.267, 0.7723], ["Sc", 0.064, 0.9981, 0.9269], ["O", 0.9314, 0.9085, 0.9672], ["O", 0.0311, 0.6379, 0.5099], ["O", 0.5001, 0.3206, 0.8015], ["Al", 0.9416, 0.2176, 0.8956], ["O", 0.745, 0.2253, 0.5275], ["Al", 0.2215, 0.7565, 0.7127], ["O", 0.9811, 0.2292, 0.8421], ["O", 0.6618, 0.4207, 0.6397], ["Al", 0.0311, 0.1218, 0.7307], ["Al", 0.5293, 0.0571, 0.7418], ["O", 0.2876, 0.2938, 0.9103], ["Al", 0.4741, 0.6139, 0.5598], ["O", 0.7488, 0.2883, 0.7979]]}, "definitions": "The barrier for holes is the channel's valence edge less the insulator's, and that for electrons is the insulator's conduction edge less the channel's. By our own rule, the glass's valence edge passes over one filled level for every 20 anions, which in oxides usually puts it 0.2 to 0.7 eV under the highest, and with nitrogen can put it further. Its conduction edge passes over up to as many empty levels that are spread over fewer than ten atoms.", "run_times": ["r²SCAN and HSE06 on the channel's crystal in our DFT code (8 atoms): 28 s on 16 vCPUs (AMD EPYC).", "melt, quench and vibrations of the glass with PET-MAD, 6 runs (125 atoms): 2,991 to 3,122 s each on 4 vCPUs (AMD EPYC).", "r²SCAN relaxation of the glass in our DFT code, 6 runs (125 atoms): 108 to 453 s each on 16 vCPUs (AMD EPYC, Intel Xeon).", "levels of the glass in our DFT code, once with HSE06 and twice with dielectric-dependent PBE0, 6 runs (125 atoms): 178 to 411 s each on 16 vCPUs (AMD EPYC, Intel Xeon).", "melt and quench of the insulator on the channel with PET-MAD, 10 runs (265 atoms): 677 to 1,438 s each on 16 vCPUs (AMD EPYC, Intel Xeon).", "r²SCAN relaxation of the stack in our DFT code, 10 runs (265 atoms): 158 to 316 s each on 16 vCPUs (AMD EPYC)."]}